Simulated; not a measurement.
{"material": "NbRh on BAs(001)", "family": "metallic compounds on III–V and II–VI semiconductors", "design": {"semiconductor": "BAs", "face": "(001)", "contact": "NbRh"}, "name": "NbRh on BAs(001)", "semiconductor": "BAs", "semiconductor_face": "(001)", "contact": "NbRh", "contact_structure": "relaxed from COD 2310202", "contact_space_group": "P4/mmm", "spin": "none, so any magnetic order is left out", "terminating_element": null, "segregated_element": null, "method": "Periodic cells of alternating semiconductor and contact, each with two interfaces and its own orientation of the contact, which takes the strain. The learned potential PET-MAD chose each cell's endings and arrangement. Our DFT code then relaxed all but the semiconductor's middle in r²SCAN (PAW, 480 eV). A barrier joins r²SCAN's Fermi level to the bulk's HSE06 band edges through the electrostatic potential in that middle, with spin–orbit coupling in the valence edge. It and the interface energy are means of the cell's two interfaces. The interface energy is against the bulk semiconductor and the strained contact, whose strain energy is the learned potential's, at the chemical potentials given, which are in the middle of any range that is left free, and against the pure element for any added atoms. That with no reservoir has each cell at the potentials that favour it least, of those that the two crystals allow. A relaxation has settled once its forces are under 0.12 eV/Å and the next step promises under 0.03 eV, or once they are under 0.35 eV/Å and two steps have gained under 0.03 eV.", "check_against_measurements": {"summary": "This method failed its comparison with measurements on such contacts. Against 47 published barriers of cleanly laid contacts on III–V crystals, nearly all pure metals and two on an antimony-covered face, it was 0.30 eV off (root mean square), and 0.19 eV too low on average. The difference between two contacts on one crystal was 0.22 eV off, which is worse than the 0.17 eV of predicting none, though the difference between two semiconductors under one metal did beat that. These compounds, the ordered alloys and interface energies are unchecked. So these values are this method's, and aren't known to be a real contact's.", "properties": {}}, "notes": ["arsenic's chemical potential is against its layers as r²SCAN relaxed them, which lie much further apart than in grey arsenic", "every interface is clean and at 0 K; the search lets the outer 3 to 4 Å of each crystal mix, which for a reactive metal can take up most or all of the contact, as that may be only 11 Å thick", "the search is short and can miss the lowest arrangement, and the barriers have no image lowering or band bending", "the k-mesh is shifted to leave out the zone's centre, so states at a band's very edge aren't sampled; a negative barrier means that the Fermi level lies in the band, and its size is rough", "VASP supplied the band edges' small steps from the k-mesh to the true extrema, and the spin–orbit shift"], "caution": "Some of these results are doubtful; see the notes after them.", "electron_barrier_eV": 1.3, "hole_barrier_eV": 0.46, "hse06_band_gap_eV": 1.76, "interface_energy_J_per_m2": 0.93, "interface_energy_with_no_reservoir_J_per_m2": 1.12, "values_are": "means over the cells", "cells_without_a_result": 0, "barrier_standard_error_eV": 0.1, "barrier_standard_error_is": "from the 0.14 eV by which such a contact's cells usually scatter", "chemical_potentials_against_the_elements_eV": {"B": -0.1, "As": -0.1, "Nb": -0.45, "Rh": -0.45}, "cells": [{"contact_face": "(101)", "contact_strains_percent": [3.4, -2.5], "area_angstrom2": 68.7, "formula": "As55B48Nb28Rh31", "electron_barrier_eV": 1.33, "hole_barrier_eV": 0.43, "interface_energy_J_per_m2": 0.7, "k_mesh": [4, 4, 1], "largest_force_eV_per_angstrom": 0.077, "relaxation_settled": true, "thickest_mixed_layer_angstrom": 0.5, "contact_atoms": 59, "contact_atoms_over_3.6_angstrom_from_the_semiconductors": 36, "structure_from_the_learned_potential": {"lattice_angstrom": [[3.384, 6.769, 0.0], [-6.769, 6.769, 0.0], [2.212, 0.934, 34.78]], "species": ["Rh", "Rh", "Rh", "Nb", "Nb", "Nb", "Nb", "Rh", "Rh", "Nb", "Rh", "Rh", "Nb", "Rh", "Nb", "Rh", "Nb", "Nb", "Rh", "Rh", "As", "As", "As", "As", "As", "As", "B", "B", "B", "B", "B", "B", "As", "As", "As", "As", "As", "As", "B", "B", "B", "B", "B", "B", "As", "As", "As", "As", "As", "As", "B", "B", "B", "B", "B", "B", "As", "As", "As", "As", "As", "As", "B", "B", "B", "B", "B", "B", "As", "As", "As", "As", "As", "As", "B", "B", "B", "B", "B", "B", "As", "As", "As", "As", "As", "As", "B", "B", "B", "B", "B", "B", "As", "As", "As", "As", "As", "As", "B", "B", "B", "B", "B", "B", "As", "As", "As", "As", "As", "As", "B", "B", "B", "B", "B", "B", "As", "As", "As", "As", "As", "As", "Rh", "Rh", "Nb", "Nb", "Nb", "Rh", "Rh", "Nb", "Rh", "As", "Nb", "Rh", "Nb", "Rh", "Rh", "Nb", "Nb", "Nb", "Rh", "Rh", "Nb", "Nb", "Nb", "Nb", "Nb", "Rh", "Rh", "Rh", "Rh", "Rh", "Nb", "Nb", "Nb", "Nb", "Nb", "Rh", "Rh", "Rh", "Rh", "Rh"], "cartesian_positions_angstrom": [[-2.657, 9.676, -13.365], [-0.632, 1.549, -13.322], [-2.045, 6.982, -13.346], [1.386, 3.61, -13.369], [0.716, 6.286, -13.369], [-4.72, 7.651, -13.344], [-4.0, 4.954, -13.286], [-3.293, 12.375, -13.256], [-1.347, 4.244, -13.237], [-0.026, 8.981, -13.252], [-1.536, 8.501, -11.194], [-4.285, 9.157, -11.198], [-1.056, 5.832, -11.16], [1.11, 7.784, -11.137], [-2.304, 11.018, -11.108], [1.695, 5.083, -11.113], [-0.228, 3.01, -11.077], [-6.386, 7.053, -11.067], [-2.978, 3.695, -10.827], [-3.581, 6.552, -10.834], [0.018, 8.612, -9.094], [-3.468, 8.344, -9.041], [0.046, 4.807, -9.009], [-3.375, 12.106, -8.976], [-3.379, 5.117, -8.936], [-0.003, 1.673, -8.835], [-1.711, 8.47, -7.869], [1.706, 5.074, -7.786], [-1.668, 5.084, -7.773], [-5.075, 5.084, -7.752], [1.665, 8.466, -7.744], [-5.072, 8.441, -7.706], [-1.667, 6.792, -6.618], [-1.709, 10.14, -6.611], [1.649, 6.765, -6.577], [-1.702, 3.39, -6.567], [-5.038, 10.157, -6.568], [-5.069, 6.764, -6.534], [-6.786, 6.766, -5.382], [0.01, 3.391, -5.389], [-0.012, 6.775, -5.376], [-3.398, 3.387, -5.392], [-3.363, 6.768, -5.386], [-3.372, 10.151, -5.373], [-0.001, 1.696, -4.192], [-0.005, 5.08, -4.189], [-0.002, 8.466, -4.189], [-3.381, 5.076, -4.192], [-3.377, 8.459, -4.186], [-3.383, 11.846, -4.185], [-5.077, 5.077, -2.992], [-5.077, 8.461, -2.992], [1.692, 5.077, -2.992], [-1.692, 1.692, -2.992], [-1.692, 5.077, -2.992], [-1.692, 8.461, -2.992], [-5.077, 6.769, -1.795], [-5.077, 10.154, -1.795], [1.692, 6.769, -1.795], [-1.692, 3.384, -1.795], [-1.692, 6.769, -1.795], [-1.692, 10.154, -1.795], [-3.384, 3.384, -0.598], [-3.384, 6.769, -0.598], [-3.384, 10.154, -0.598], [-6.769, 6.769, -0.598], [0.0, 3.384, -0.598], [0.0, 6.769, -0.598], [-3.384, 5.077, 0.598], [-3.384, 8.461, 0.598], [-3.384, 11.846, 0.598], [0.0, 1.692, 0.598], [0.0, 5.077, 0.598], [0.0, 8.461, 0.598], [-1.692, 1.692, 1.795], [-1.692, 5.077, 1.795], [-1.692, 8.461, 1.795], [-5.077, 5.077, 1.795], [-5.077, 8.461, 1.795], [1.692, 5.077, 1.795], [-1.692, 3.384, 2.992], [-1.692, 6.769, 2.992], [-1.692, 10.154, 2.992], [-5.077, 6.769, 2.992], [-5.077, 10.154, 2.992], [1.692, 6.769, 2.992], [-6.766, 6.768, 4.193], [-0.003, 3.381, 4.19], [0.001, 6.763, 4.188], [-3.383, 3.382, 4.186], [-3.39, 6.768, 4.189], [-3.385, 10.157, 4.181], [0.001, 1.692, 5.393], [0.007, 5.072, 5.388], [-0.0, 8.458, 5.38], [-3.386, 5.071, 5.384], [-3.394, 8.47, 5.374], [-3.384, 11.841, 5.386], [-1.705, 8.465, 6.553], [-1.69, 5.08, 6.573], [1.687, 8.433, 6.586], [-1.694, 11.833, 6.586], [1.7, 5.065, 6.591], [-5.072, 8.494, 6.592], [-1.679, 3.372, 7.736], [-5.075, 6.788, 7.739], [-1.707, 6.797, 7.754], [-1.712, 10.12, 7.785], [1.683, 6.724, 7.801], [1.707, 3.411, 7.846], [0.015, 10.114, 8.895], [-3.391, 6.787, 8.936], [-6.746, 6.773, 8.944], [-0.029, 3.389, 8.994], [-0.051, 6.745, 8.983], [-3.36, 10.152, 9.094], [-3.425, 5.038, 10.038], [0.041, 1.682, 10.149], [0.155, 8.442, 10.14], [-0.327, 5.051, 10.194], [-3.065, 11.927, 10.202], [-3.519, 8.398, 10.29], [-1.523, 1.694, 12.05], [-2.07, 4.675, 12.097], [-4.642, 5.459, 12.288], [-5.293, 8.239, 12.3], [0.129, 6.428, 12.399], [-2.542, 7.412, 12.441], [2.838, 5.901, 12.423], [-0.617, 9.392, 12.38], [-3.088, 10.072, 12.629], [1.236, 4.01, 12.55], [-0.848, 3.421, 14.216], [0.395, 8.16, 14.499], [-0.267, 0.804, 14.543], [-4.354, 6.837, 14.574], [-3.62, 4.126, 14.513], [-1.618, 6.025, 14.612], [-2.906, 11.613, 14.755], [-2.279, 8.742, 14.76], [1.15, 5.494, 14.671], [-4.952, 9.53, 14.71], [2.175, 4.219, 16.969], [1.498, 6.952, 16.879], [-2.497, 2.938, 16.76], [-3.232, 5.628, 16.885], [-3.947, 8.284, 16.966], [-1.824, 10.347, 16.911], [-5.967, 6.298, 16.915], [0.096, 2.227, 16.827], [-0.53, 4.897, 16.842], [-1.148, 7.634, 16.921], [0.501, 3.67, 19.147], [-0.187, 6.358, 19.193], [-0.826, 9.128, 19.151], [-4.889, 5.107, 19.177], [-5.595, 7.784, 19.17], [-3.516, 9.803, 19.184], [2.501, 5.731, 19.176], [-1.55, 1.686, 19.14], [-2.187, 4.367, 19.152], [-2.852, 7.082, 19.201]]}, "structure_relaxed_in_r2scan": {"lattice_angstrom": [[3.384, 6.769, 0.0], [-6.769, 6.769, 0.0], [2.409, 1.017, 34.765]], "species": ["Rh", "Rh", "Rh", "Nb", "Nb", "Nb", "Nb", "Rh", "Rh", "Nb", "Rh", "Rh", "Nb", "Rh", "Nb", "Rh", "Nb", "Nb", "Rh", "Rh", "As", "As", "As", "As", "As", "As", "B", "B", "B", "B", "B", "B", "As", "As", "As", "As", "As", "As", "B", "B", "B", "B", "B", "B", "As", "As", "As", "As", "As", "As", "B", "B", "B", "B", "B", "B", "As", "As", "As", "As", "As", "As", "B", "B", "B", "B", "B", "B", "As", "As", "As", "As", "As", "As", "B", "B", "B", "B", "B", "B", "As", "As", "As", "As", "As", "As", "B", "B", "B", "B", "B", "B", "As", "As", "As", "As", "As", "As", "B", "B", "B", "B", "B", "B", "As", "As", "As", "As", "As", "As", "B", "B", "B", "B", "B", "B", "As", "As", "As", "As", "As", "As", "Rh", "Rh", "Nb", "Nb", "Nb", "Rh", "Rh", "Nb", "Rh", "As", "Nb", "Rh", "Nb", "Rh", "Rh", "Nb", "Nb", "Nb", "Rh", "Rh", "Nb", "Nb", "Nb", "Nb", "Nb", "Rh", "Rh", "Rh", "Rh", "Rh", "Nb", "Nb", "Nb", "Nb", "Nb", "Rh", "Rh", "Rh", "Rh", "Rh"], "cartesian_positions_angstrom": [[-2.664, 9.646, -13.35], [-0.712, 1.509, -13.364], [-2.06, 6.967, -13.336], [1.329, 3.535, -13.358], [0.692, 6.212, -13.4], [-4.78, 7.601, -13.36], [-4.011, 4.934, -13.287], [-3.35, 12.343, -13.288], [-1.408, 4.201, -13.304], [-0.06, 8.919, -13.263], [-1.574, 8.497, -11.184], [-4.327, 9.111, -11.228], [-1.045, 5.794, -11.193], [1.047, 7.784, -11.184], [-2.365, 11.051, -11.14], [1.669, 5.07, -11.133], [-0.264, 2.98, -11.09], [-6.445, 7.079, -11.1], [-3.004, 3.689, -10.884], [-3.549, 6.522, -10.859], [0.004, 8.61, -9.096], [-3.45, 8.339, -9.052], [0.04, 4.821, -8.997], [-3.388, 12.109, -8.965], [-3.385, 5.091, -8.944], [0.002, 1.674, -8.835], [-1.713, 8.468, -7.87], [1.698, 5.074, -7.786], [-1.682, 5.069, -7.779], [-5.078, 5.085, -7.76], [1.652, 8.462, -7.766], [-5.054, 8.442, -7.726], [-1.67, 6.781, -6.616], [-1.716, 10.142, -6.606], [1.646, 6.765, -6.576], [-1.705, 3.382, -6.569], [-5.037, 10.153, -6.569], [-5.064, 6.766, -6.541], [-6.786, 6.765, -5.387], [0.009, 3.387, -5.392], [-0.014, 6.771, -5.372], [-3.402, 3.382, -5.391], [-3.362, 6.77, -5.382], [-3.376, 10.153, -5.367], [-0.0, 1.692, -4.192], [-0.004, 5.076, -4.187], [-0.004, 8.463, -4.185], [-3.382, 5.074, -4.191], [-3.377, 8.46, -4.182], [-3.384, 11.847, -4.183], [-5.077, 5.077, -2.992], [-5.077, 8.461, -2.992], [1.692, 5.077, -2.992], [-1.692, 1.692, -2.992], [-1.692, 5.077, -2.992], [-1.692, 8.461, -2.992], [-5.077, 6.769, -1.795], [-5.077, 10.154, -1.795], [1.692, 6.769, -1.795], [-1.692, 3.384, -1.795], [-1.692, 6.769, -1.795], [-1.692, 10.154, -1.795], [-3.384, 3.384, -0.598], [-3.384, 6.769, -0.598], [-3.384, 10.154, -0.598], [-6.769, 6.769, -0.598], [0.0, 3.384, -0.598], [0.0, 6.769, -0.598], [-3.384, 5.077, 0.598], [-3.384, 8.461, 0.598], [-3.384, 11.846, 0.598], [0.0, 1.692, 0.598], [0.0, 5.077, 0.598], [0.0, 8.461, 0.598], [-1.692, 1.692, 1.795], [-1.692, 5.077, 1.795], [-1.692, 8.461, 1.795], [-5.077, 5.077, 1.795], [-5.077, 8.461, 1.795], [1.692, 5.077, 1.795], [-1.692, 3.384, 2.992], [-1.692, 6.769, 2.992], [-1.692, 10.154, 2.992], [-5.077, 6.769, 2.992], [-5.077, 10.154, 2.992], [1.692, 6.769, 2.992], [-6.766, 6.769, 4.192], [-0.004, 3.381, 4.188], [0.001, 6.765, 4.184], [-3.382, 3.382, 4.184], [-3.392, 6.771, 4.188], [-3.386, 10.158, 4.18], [0.003, 1.691, 5.392], [0.003, 5.073, 5.382], [-0.0, 8.458, 5.375], [-3.387, 5.074, 5.381], [-3.395, 8.475, 5.371], [-3.386, 11.842, 5.388], [-1.707, 8.47, 6.546], [-1.692, 5.086, 6.567], [1.687, 8.433, 6.578], [-1.694, 11.836, 6.586], [1.692, 5.062, 6.585], [-5.07, 8.491, 6.593], [-1.682, 3.374, 7.729], [-5.068, 6.786, 7.748], [-1.701, 6.806, 7.745], [-1.704, 10.122, 7.782], [1.686, 6.724, 7.792], [1.698, 3.41, 7.842], [0.023, 10.117, 8.905], [-3.372, 6.794, 8.953], [-6.747, 6.769, 8.949], [-0.044, 3.387, 9.0], [-0.042, 6.755, 8.975], [-3.359, 10.154, 9.083], [-3.364, 5.04, 10.049], [-0.02, 1.672, 10.139], [0.131, 8.453, 10.148], [-0.352, 5.072, 10.163], [-3.054, 11.911, 10.196], [-3.518, 8.417, 10.28], [-1.535, 1.651, 12.058], [-2.092, 4.636, 12.174], [-4.632, 5.373, 12.356], [-5.341, 8.201, 12.29], [0.102, 6.403, 12.399], [-2.626, 7.364, 12.419], [2.856, 5.867, 12.382], [-0.628, 9.294, 12.474], [-3.145, 10.005, 12.458], [1.249, 4.024, 12.595], [-0.853, 3.367, 14.222], [0.493, 8.136, 14.582], [-0.2, 0.727, 14.555], [-4.319, 6.802, 14.575], [-3.529, 4.109, 14.56], [-1.564, 6.065, 14.578], [-2.884, 11.55, 14.68], [-2.247, 8.798, 14.695], [1.183, 5.457, 14.658], [-4.914, 9.491, 14.65], [2.285, 4.249, 16.913], [1.562, 6.95, 16.914], [-2.466, 2.889, 16.834], [-3.152, 5.601, 16.882], [-3.838, 8.308, 16.897], [-1.764, 10.354, 16.887], [-5.872, 6.287, 16.887], [0.171, 2.224, 16.788], [-0.487, 4.896, 16.78], [-1.112, 7.616, 16.886], [0.596, 3.724, 19.066], [-0.114, 6.41, 19.173], [-0.777, 9.129, 19.146], [-4.816, 5.079, 19.168], [-5.496, 7.801, 19.123], [-3.462, 9.806, 19.148], [2.603, 5.739, 19.159], [-1.434, 1.703, 19.146], [-2.085, 4.392, 19.147], [-2.801, 7.083, 19.171]]}}, {"contact_face": "(110)", "contact_strains_percent": [-1.8, -6.1], "area_angstrom2": 57.3, "formula": "As45B40Nb27Rh28", "electron_barrier_eV": 1.27, "hole_barrier_eV": 0.49, "interface_energy_J_per_m2": 1.17, "rough_electron_barriers_at_the_semiconductors_upper_and_lower_faces_from_the_field_in_its_middle_eV": [1.21, 1.33], "k_mesh": [4, 4, 1], "largest_force_eV_per_angstrom": 0.071, "relaxation_settled": true, "thickest_mixed_layer_angstrom": 0.0, "contact_atoms": 55, "contact_atoms_over_3.6_angstrom_from_the_semiconductors": 40, "structure_from_the_learned_potential": {"lattice_angstrom": [[3.384, 6.769, 0.0], [-6.769, 3.384, 0.0], [1.918, -1.779, 36.178]], "species": ["Rh", "Nb", "Nb", "Nb", "Rh", "Rh", "Rh", "Nb", "Rh", "Rh", "Nb", "Rh", "Nb", "Rh", "Nb", "As", "As", "As", "As", "As", "B", "B", "B", "B", "B", "As", "As", "As", "As", "As", "B", "B", "B", "B", "B", "As", "As", "As", "As", "As", "B", "B", "B", "B", "B", "As", "As", "As", "As", "As", "B", "B", "B", "B", "B", "As", "As", "As", "As", "As", "B", "B", "B", "B", "B", "As", "As", "As", "As", "As", "B", "B", "B", "B", "B", "As", "As", "As", "As", "As", "B", "B", "B", "B", "B", "As", "As", "As", "As", "As", "B", "B", "B", "B", "B", "As", "As", "As", "As", "As", "Nb", "Rh", "Rh", "Nb", "Nb", "Nb", "Rh", "Rh", "Rh", "Rh", "Nb", "Nb", "Rh", "Nb", "Nb", "Rh", "Nb", "Nb", "Nb", "Nb", "Rh", "Rh", "Rh", "Rh", "Nb", "Nb", "Nb", "Nb", "Rh", "Rh", "Rh", "Rh", "Nb", "Nb", "Nb", "Nb", "Rh", "Rh", "Rh", "Rh"], "cartesian_positions_angstrom": [[-3.765, 6.557, -13.259], [2.578, 5.882, -13.204], [-2.521, 4.205, -13.152], [0.329, 2.724, -13.092], [-5.147, 3.716, -13.124], [-2.109, 1.504, -13.048], [-0.102, 5.464, -13.037], [-1.415, 7.894, -12.75], [-2.202, 5.865, -11.15], [1.971, 4.501, -11.122], [-4.929, 5.33, -10.966], [-3.39, 3.058, -10.892], [0.584, 6.842, -10.853], [-0.143, 0.19, -10.83], [-0.761, 3.562, -10.763], [-3.459, 8.581, -9.124], [-3.256, 4.858, -9.041], [-0.052, 1.774, -8.971], [-0.009, 8.373, -8.912], [0.026, 5.166, -8.894], [-1.748, 8.451, -7.845], [-5.059, 5.078, -7.842], [1.728, 5.109, -7.754], [-1.67, 5.051, -7.721], [-1.716, 1.703, -7.702], [-5.09, 3.377, -6.626], [-5.045, 6.772, -6.612], [-1.735, 6.778, -6.595], [1.704, 6.772, -6.541], [-1.676, 3.383, -6.529], [-0.016, 6.776, -5.392], [-3.397, 3.384, -5.392], [-3.392, 6.767, -5.375], [-6.757, 3.392, -5.378], [0.026, 3.379, -5.382], [-3.392, 1.695, -4.191], [-3.393, 5.074, -4.188], [-3.381, 8.464, -4.187], [0.012, 1.695, -4.183], [0.003, 5.08, -4.193], [1.692, 5.077, -2.992], [-1.692, 1.692, -2.992], [-1.692, 5.077, -2.992], [-1.692, 8.461, -2.992], [-5.077, 5.077, -2.992], [1.692, 6.769, -1.795], [-1.692, 3.384, -1.795], [-1.692, 6.769, -1.795], [-5.077, 3.384, -1.795], [1.692, 3.384, -1.795], [-3.384, 6.769, -0.598], [-6.769, 3.384, -0.598], [0.0, 3.384, -0.598], [0.0, 6.769, -0.598], [-3.384, 3.384, -0.598], [-3.384, 8.461, 0.598], [0.0, 1.692, 0.598], [0.0, 5.077, 0.598], [-3.384, 1.692, 0.598], [-3.384, 5.077, 0.598], [-1.692, 5.077, 1.795], [-1.692, 8.461, 1.795], [-5.077, 5.077, 1.795], [1.692, 5.077, 1.795], [-1.692, 1.692, 1.795], [-1.692, 6.769, 2.992], [-5.077, 3.384, 2.992], [-5.077, 6.769, 2.992], [1.692, 6.769, 2.992], [-1.692, 3.384, 2.992], [-0.003, 3.377, 4.186], [-0.001, 6.767, 4.186], [-3.384, 3.383, 4.186], [-3.383, 6.771, 4.186], [-3.385, 10.151, 4.192], [-0.01, 5.069, 5.374], [-3.385, 1.691, 5.382], [-3.374, 5.08, 5.375], [-3.382, 8.459, 5.395], [-0.004, 1.689, 5.395], [-5.054, 5.075, 6.56], [1.667, 5.072, 6.561], [-1.692, 5.073, 6.583], [-1.676, 8.441, 6.595], [-1.711, 1.707, 6.595], [1.692, 3.381, 7.748], [-5.052, 3.385, 7.754], [1.664, 6.764, 7.754], [-1.682, 6.739, 7.804], [-1.705, 3.408, 7.806], [-0.003, -0.003, 8.846], [-3.385, 6.787, 8.951], [-0.001, 3.361, 8.952], [-0.005, 6.744, 9.038], [-3.385, 3.404, 9.037], [-3.325, 8.529, 10.064], [-0.069, 1.619, 10.063], [-3.65, 5.156, 10.226], [0.264, 4.991, 10.228], [-0.007, 8.46, 10.308], [-2.785, 3.633, 12.221], [-1.824, 8.896, 12.074], [-1.574, 1.267, 12.073], [2.164, 5.157, 12.213], [-5.558, 4.99, 12.214], [-0.605, 6.515, 12.207], [-3.209, 6.28, 12.488], [-0.191, 3.869, 12.491], [-0.026, -0.032, 14.223], [0.006, 8.492, 14.309], [-4.252, 4.214, 14.45], [-2.495, 7.664, 14.482], [-1.724, 5.036, 14.46], [-0.848, 2.457, 14.492], [0.78, 5.962, 14.426], [1.693, 3.404, 14.459], [-2.675, 3.439, 16.59], [0.938, 1.629, 16.582], [-0.752, 6.712, 16.583], [2.391, 5.147, 16.557], [-3.346, 6.042, 16.599], [-0.07, 4.126, 16.592], [-1.776, 9.2, 16.587], [1.723, 7.704, 16.581], [-0.783, 2.499, 18.705], [-4.331, 4.274, 18.688], [0.749, 5.956, 18.721], [-2.476, 7.561, 18.741], [-1.744, 5.006, 18.764], [1.722, 3.472, 18.742], [0.007, 8.516, 18.742], [3.327, 6.673, 18.743], [0.987, 1.618, 20.844], [-2.753, 3.455, 20.826], [2.298, 5.187, 20.922], [-0.657, 6.662, 20.926], [-0.082, 4.068, 20.906], [-3.363, 6.094, 20.904], [1.755, 7.773, 20.906], [-1.815, 9.16, 20.901]]}, "structure_relaxed_in_r2scan": {"lattice_angstrom": [[3.384, 6.769, 0.0], [-6.769, 3.384, 0.0], [1.916, -1.768, 36.109]], "species": ["Rh", "Nb", "Nb", "Nb", "Rh", "Rh", "Rh", "Nb", "Rh", "Rh", "Nb", "Rh", "Nb", "Rh", "Nb", "As", "As", "As", "As", "As", "B", "B", "B", "B", "B", "As", "As", "As", "As", "As", "B", "B", "B", "B", "B", "As", "As", "As", "As", "As", "B", "B", "B", "B", "B", "As", "As", "As", "As", "As", "B", "B", "B", "B", "B", "As", "As", "As", "As", "As", "B", "B", "B", "B", "B", "As", "As", "As", "As", "As", "B", "B", "B", "B", "B", "As", "As", "As", "As", "As", "B", "B", "B", "B", "B", "As", "As", "As", "As", "As", "B", "B", "B", "B", "B", "As", "As", "As", "As", "As", "Nb", "Rh", "Rh", "Nb", "Nb", "Nb", "Rh", "Rh", "Rh", "Rh", "Nb", "Nb", "Rh", "Nb", "Nb", "Rh", "Nb", "Nb", "Nb", "Nb", "Rh", "Rh", "Rh", "Rh", "Nb", "Nb", "Nb", "Nb", "Rh", "Rh", "Rh", "Rh", "Nb", "Nb", "Nb", "Nb", "Rh", "Rh", "Rh", "Rh"], "cartesian_positions_angstrom": [[-3.665, 6.679, -13.265], [2.497, 5.939, -13.186], [-2.584, 4.231, -13.187], [0.447, 2.66, -13.117], [-5.214, 3.554, -13.123], [-1.992, 1.605, -13.087], [-0.147, 5.319, -13.088], [-1.258, 7.808, -12.832], [-2.154, 5.866, -11.187], [1.985, 4.49, -11.148], [-4.89, 5.214, -11.026], [-3.299, 3.025, -10.937], [0.524, 6.799, -10.883], [-0.321, 0.252, -10.83], [-0.721, 3.445, -10.822], [-3.47, 8.57, -9.135], [-3.275, 4.871, -9.025], [-0.011, 1.776, -8.933], [0.024, 8.399, -8.925], [-0.002, 5.11, -8.928], [-1.742, 8.457, -7.87], [-5.038, 5.065, -7.818], [1.722, 5.097, -7.78], [-1.677, 5.053, -7.73], [-1.703, 1.704, -7.702], [-5.091, 3.368, -6.618], [-5.042, 6.771, -6.604], [-1.73, 6.779, -6.602], [1.697, 6.763, -6.552], [-1.679, 3.384, -6.525], [-0.017, 6.775, -5.393], [-3.398, 3.377, -5.383], [-3.386, 6.773, -5.376], [-6.763, 3.387, -5.377], [0.028, 3.378, -5.378], [-3.393, 1.69, -4.188], [-3.39, 5.076, -4.189], [-3.383, 8.462, -4.184], [0.01, 1.69, -4.183], [0.002, 5.078, -4.192], [1.692, 5.077, -2.992], [-1.692, 1.692, -2.992], [-1.692, 5.077, -2.992], [-1.692, 8.461, -2.992], [-5.077, 5.077, -2.992], [1.692, 6.769, -1.795], [-1.692, 3.384, -1.795], [-1.692, 6.769, -1.795], [-5.077, 3.384, -1.795], [1.692, 3.384, -1.795], [-3.384, 6.769, -0.598], [-6.769, 3.384, -0.598], [0.0, 3.384, -0.598], [0.0, 6.769, -0.598], [-3.384, 3.384, -0.598], [-3.384, 8.461, 0.598], [0.0, 1.692, 0.598], [0.0, 5.077, 0.598], [-3.384, 1.692, 0.598], [-3.384, 5.077, 0.598], [-1.692, 5.077, 1.795], [-1.692, 8.461, 1.795], [-5.077, 5.077, 1.795], [1.692, 5.077, 1.795], [-1.692, 1.692, 1.795], [-1.692, 6.769, 2.992], [-5.077, 3.384, 2.992], [-5.077, 6.769, 2.992], [1.692, 6.769, 2.992], [-1.692, 3.384, 2.992], [-0.002, 3.38, 4.185], [-0.001, 6.768, 4.184], [-3.384, 3.384, 4.183], [-3.383, 6.773, 4.185], [-3.385, 10.154, 4.193], [-0.008, 5.072, 5.371], [-3.385, 1.692, 5.379], [-3.377, 5.081, 5.371], [-3.384, 8.462, 5.392], [-0.002, 1.692, 5.393], [-5.054, 5.076, 6.563], [1.67, 5.078, 6.563], [-1.693, 5.076, 6.573], [-1.678, 8.449, 6.589], [-1.708, 1.705, 6.589], [1.691, 3.385, 7.748], [-5.055, 3.388, 7.764], [1.67, 6.767, 7.763], [-1.679, 6.743, 7.792], [-1.706, 3.409, 7.795], [-0.0, 0.001, 8.879], [-3.383, 6.786, 8.946], [-0.002, 3.37, 8.95], [-0.007, 6.744, 9.038], [-3.38, 3.409, 9.043], [-3.313, 8.504, 10.077], [-0.069, 1.65, 10.08], [-3.604, 5.157, 10.216], [0.218, 5.003, 10.215], [-0.007, 8.457, 10.286], [-2.807, 3.582, 12.263], [-1.832, 8.899, 12.073], [-1.566, 1.256, 12.07], [2.163, 5.146, 12.238], [-5.561, 4.991, 12.254], [-0.592, 6.562, 12.283], [-3.241, 6.218, 12.477], [-0.165, 3.929, 12.472], [0.0, -0.0, 14.193], [-0.006, 8.458, 14.316], [-4.209, 4.195, 14.462], [-2.527, 7.676, 14.468], [-1.694, 5.074, 14.484], [-0.872, 2.471, 14.467], [0.832, 5.954, 14.452], [1.684, 3.382, 14.453], [-2.614, 3.421, 16.575], [0.924, 1.642, 16.548], [-0.772, 6.724, 16.574], [2.451, 5.112, 16.536], [-3.362, 5.991, 16.588], [-0.029, 4.157, 16.579], [-1.728, 9.264, 16.562], [1.72, 7.656, 16.559], [-0.827, 2.526, 18.704], [-4.284, 4.257, 18.685], [0.815, 5.935, 18.66], [-2.511, 7.592, 18.698], [-1.706, 5.049, 18.726], [1.7, 3.414, 18.702], [0.003, 8.47, 18.72], [3.368, 6.742, 18.707], [0.984, 1.627, 20.804], [-2.673, 3.443, 20.82], [2.37, 5.163, 20.826], [-0.674, 6.672, 20.839], [-0.026, 4.131, 20.863], [-3.344, 6.047, 20.841], [1.735, 7.704, 20.878], [-1.756, 9.197, 20.823]]}}], "notes_on_the_results": {"notes": ["in cells 1 and 2 the two interfaces together are rich in the semiconductor's anions, as the search could choose among a face's endings and add atoms; a real contact with fewer to draw on could have another barrier", "the search could add or remove atoms at the chemical potentials given, as if from a reservoir, and the interface energy includes what that gained; had the two crystals been their only source, with pure elements left over, the same cells would give 1.12 J/m², or less if those elements reacted in turn"]}, "run_times": ["structure search with the learned potential PET-MAD, 5 runs (114 to 162 atoms): 406 to 947 s each on 16 vCPUs (AMD EPYC, Intel Xeon).", "r²SCAN relaxation in our DFT code, 2 runs (140 to 162 atoms): 232 to 252 s each on 16 vCPUs (AMD EPYC).", "r²SCAN single point in our DFT code (162 atoms): 1,042 s on 16 vCPUs (AMD EPYC).", "r²SCAN single point in our DFT code (140 atoms): 166 s on 16 vCPUs (AMD EPYC)."]}